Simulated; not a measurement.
{"formula": "Ni5RhSe8", "space_group": "F-43m", "property": "relaxed structure and formation energy", "method": {"name": "r²SCAN", "program": "dft", "known_error": "On magnetic metals in our tests, it missed measured formation enthalpies by 0.08 eV per atom and volumes by 2% on average. Its competing phases and elements may have used any of our builds. Put on one zero, their energies agreed within 0.13 meV per atom in nine of ten, but about one magnetic run in fifty ended in another state."}, "notes": ["A learned potential took the relaxation's first steps, and DFT finished it. No distortion of lower symmetry was looked for, except any that an order of spins or orbitals brings, so the crystal may be unstable against one.", "The hull is built from a list of measured and predicted phases of these elements, in the same method. Most of those were relaxed by a learned potential and then loosely by DFT, which in a few left the potential's cell as it was.", "In our tests the cohesive energies of 22 transition metals missed by 0.4 eV per atom on average, and a compound carries its elements' errors in proportion.", "The states at the Fermi level are averaged over about 0.1 eV.", "A label such as Ni1 counts that element's sites, in the structure's order.", "The formation energy is relative to ferromagnetic fcc Ni, fcc Rh and trigonal Se.", "Our list of phases has no other structure of this formula, so none was compared."], "caution": "Some of these results are doubtful; see the notes after them.", "values": {"formation_energy_eV_per_atom": -0.36, "energy_above_hull_meV_per_atom": 36, "cohesive_energy_eV_per_atom": 3.85, "band_gap_eV": 0.0, "states_at_fermi_level_per_eV_per_atom": 0.43, "unenhanced_sommerfeld_coefficient_mJ_per_K2_per_mol_of_atoms": 1.01, "density_g_per_cm3": 6.83, "volume_Å3_per_atom": 17.87, "magnetic_order": "ferrimagnetic", "kind_of_order_is_decided_in_this_method": false, "net_moment_μB_per_formula_unit": 0.51, "dimensions_of_bonding": 3, "is_polar": false, "nearest_neighbours_Å": {"Ni–Se": 2.31, "Rh–Se": 2.36}, "neighbours": {"Ni1": "4 Se at 2.31 Å [NiSe₄ tetrahedron]", "Ni2": "6 Se (3 at 2.40 and 3 at 2.41 Å) [NiSe₆ octahedron, angles 84 to 95°]", "Rh": "4 Se at 2.36 Å [RhSe₄ tetrahedron]", "Se1": "1 Rh at 2.36 Å and 3 Ni at 2.40 Å", "Se2": "4 Ni (1 at 2.31 and 3 at 2.41 Å)"}, "shortest_distances_of_other_pairs_Å": {"Ni–Ni": 3.52}, "lowest_mixture_of_other_formulas": [{"formula": "Ni3Se4", "space_group": "Fd-3m", "share_of_atoms": 0.75, "formation_energy_eV_per_atom": -0.368, "structure_is_from": "the Materials Project"}, {"formula": "NiRh2Se4", "space_group": "Fd-3m", "share_of_atoms": 0.25, "formation_energy_eV_per_atom": -0.484, "structure_is_by_analogy": true}], "energy_above_that_mixture_meV_per_atom": 36}, "structure": {"cell": {"a": 10.002}, "sites": [["Ni", "4a", 0, 0, 0], ["Ni", "16e", 0.6255, 0.6255, 0.6255], ["Rh", "4c", 0.25, 0.25, 0.25], ["Se", "16e", 0.3863, 0.3863, 0.3863], ["Se", "16e", 0.8667, 0.8667, 0.8667]], "relaxed_in": "r²SCAN", "before_relaxation": {"source": "a calculated one from the Alexandria database", "space_group": "F-43m", "cell": {"a": 10.075}, "sites": [["Ni", "4a", 0, 0, 0], ["Ni", "16e", 0.6259, 0.6259, 0.6259], ["Rh", "4c", 0.25, 0.25, 0.25], ["Se", "16e", 0.3868, 0.3868, 0.3868], ["Se", "16e", 0.8663, 0.8663, 0.8663]]}}, "notes_on_the_results": {"notes": ["Through its 4 Se, Ni1 shares corners with 12 Ni (Ni–Se–Ni 123°). Through its 6 Se, Ni2 shares edges with 6 Ni, and corners with 3 Ni (Ni–Se–Ni 123°) and 3 Rh. Through its 4 Se, Rh shares corners with 12 Ni.", "The NiRh₂Se₄ in the mixture lies 49 meV per atom below a measured form, which is in space group C2/m (COD 1008058).", "The magnetic order is undecided, since the lowest states are too close to rank with confidence. DFT often gives a metal weak moments that the real one lacks, so this one's may not be real."]}, "run_times": {"relaxation_and_ground_state": ["The learned potential PET-OMat, first guess at the structure, which DFT may not use (14 atoms): 10 s on 4 vCPUs (AMD EPYC).", "r²SCAN single point, 8 runs (14 atoms): from 17 s (6×6×6 k-mesh, light settings) to 61 s (7×7×7 k-mesh, spin-polarised) on 4 vCPUs, summing to 4.3 min.", "r²SCAN single point, 6 runs (14 atoms, 6×6×6 k-mesh, spin-polarised, light settings): 18 to 21 s each on 16 vCPUs (AMD EPYC), summing to 1.9 min.", "r²SCAN relaxation (14 atoms, 6×6×6 k-mesh, spin-polarised, 5 steps): 15 s on 16 vCPUs (AMD EPYC).", "r²SCAN single point with band energies (14 atoms, 7×7×7 k-mesh, bands at 45 k-points, spin-polarised): 21 s on 16 vCPUs (AMD EPYC).", "Together these used 58 vCPU-minutes."]}}